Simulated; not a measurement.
{"formula": "SrIr2P2", "space_group": "P3_221", "property": "electronic permittivity and Born charges", "method": {"name": "HSE06 perturbation theory, with the ions held, on the structure from r²SCAN", "program": "dft", "known_error": "In our tests of HSE06 on 19 crystals without moments, the electronic permittivity was typically 2% from the measured one, and at worst 35% too low."}, "notes": ["The structure's stability wasn't tested in HSE06.", "The remaining notes are on the crystal's structure and ground state.", "The ground state's two gaps alone don't show whether spin–orbit coupling has inverted the bands.", "With spin–orbit coupling a gap in r²SCAN is usually too narrow, unless the bands are inverted, so it needn't be nearer the real one than the gap without."], "caution": "Some of these results are doubtful; see the notes after them.", "structure": {"cell": {"a": 6.729, "c": 7.11}, "sites": [["Sr", "3a", 0.3997, 0, "2/3"], ["Ir", "3a", 0.8707, 0, "2/3"], ["Ir", "3b", 0.4902, 0, "1/6"], ["P", "6c", 0.1232, 0.7839, 0.0422]], "relaxed_in": "r²SCAN", "starting_structure": "a calculated one from the Materials Project"}, "values": {"electronic_permittivity": null, "refractive_index": null, "principal_refractive_indices": null, "birefringence": null, "reflectance_below_the_gap": null, "electronic_polarisability_Å3_per_formula_unit": null, "electronic_permittivity_tensor": null, "born_charges_e": null}, "ground_state": {"method": "r²SCAN", "program": "dft", "energy_above_hull_meV_per_atom": 0, "magnetic_order": "none"}, "notes_on_the_results": {"notes": ["The numbers that follow are only as calculated, and are too unsure to count as results. The response to a field didn't converge with the k-points of our usual mesh, and no finer one was run. The DFT code puts the error of ε∞ at 9.", "Electronic permittivity ε∞, with the ions held: 23.97 in the plane of a and b and 28.91 along c, with a mean of 25.62. Well below the gap and above the vibrations, the mean gives a refractive index of 5.062, and the birefringence is 0.481, with the higher index for a field along c.", "Born charges in e, as means over directions: Sr +1.95 (principal values +1.25, +2.15 and +2.45), Ir1 −4.30 (principal values −5.32, −5.01 and −2.57), Ir2 −5.83 (principal values −6.67, −5.79 and −5.03), P +4.09 (principal values +3.12, +4.37 and +4.78).", "Where the gap without exact exchange is narrow or closed, as it is here, HSE06's electronic permittivity can be far off.", "Spin–orbit coupling may invert the bands, and these values, which leave it out, could then be far off.", "The remaining notes are on the crystal's structure and ground state.", "In r²SCAN, a gap as narrow as this crystal's is often half the real one, or less."]}, "run_times": {"this_property": ["HSE06 single point (15 atoms, 36 k-points): 30 s on 16 vCPUs (AMD EPYC).", "HSE06 DFPT permittivity and Born charges with their ground state (15 atoms, 36 k-points, 48-point k-mesh for the field's response in a reduced basis, 2×2×2 k-mesh for the exact exchange in that response): 61 min on 32 vCPUs (Intel Xeon).", "Together these used 33 vCPU-hours."]}}